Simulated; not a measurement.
{"property": "energy of a planar fault", "host": "InSb", "host_structure": "zinc-blende", "fault": "intrinsic stacking fault on (1 1 1)", "condition": "−2% of biaxial strain", "series": ["The intrinsic stacking fault on (1 1 1) in zinc-blende InSb, by biaxial strain"], "definition": "The energy is the excess over the perfect crystal, for each unit of the fault's area. The strain lies in the fault's plane, and the crystal is free along the normal.", "method": "r²SCAN, with plane waves and PAW, in a periodic cell of 28 atoms with no vacuum, and one fault in its 54 Å. The stacking defines the structure, so none was searched for. The atoms and the cell relaxed along the normal, keeping the threefold symmetry. The plane waves faded out smoothly about a cutoff of 360 eV, with Gaussian smearing of 0.01 eV, and energies are taken to zero width. It was relaxed on 6×6×1 k-points, and its energy is on 10×10×1. The DFT code's search for lower electronic states ran on each final structure, and included magnetic ones. HSE06, PBEsol and LDA repeated it as single points on r²SCAN's structures, at 300, 300 and 300 eV. The structures were scaled by 0.995 for PBEsol and 0.984 for LDA, which brings the pure host to that functional's own volume. HSE06 took the coarser mesh, and its energies add r²SCAN's change from that to the finer one. TASK gave band edges alone. There is no spin–orbit coupling, and no vibration or temperature. Neighbours are listed out to 3.46 Å, or to 1.22 times the nearest one's distance if that is more.", "known_errors": "Against measured intrinsic, I2 and single Shockley faults in 20 semiconductors, the median error was 10% (6 mJ/m²) in r²SCAN, 11% in HSE06, 18% in PBEsol and 29% in LDA. r²SCAN missed by a factor of 1.7 to 4.6 in ZnO, where it was low, and in GaN, InN, BeO, ZnS and ZnSe, where it was high. Other stackings' energies weren't checked. Cells half as long again moved 14 faults' energies by 1.2 mJ/m² (0.5%) on average, and at most by 9 (2.5%). The effect of strain or of carriers hasn't been checked against measurements.", "fault_energy_mJ_per_m2": {"r2SCAN": 27.1, "HSE06": 25.7, "PBEsol": 28.4, "LDA": 30.1}, "agreement": "The methods agree on the sign. They span 4.4, or 16% of their mean size.", "band_edges": {"about": "These are one-electron levels of the repeated cell, with no exciton. Each shift is from the perfect crystal's edge, aligned by the atoms' potentials midway between faults, and a narrowing over the gap means that the bands overlap. r²SCAN looked for the edges at the crystal's valleys and along lines of the plane's zone, and the other functionals took its best k-points, which are in the cell's first two reciprocal vectors. A share is a level's within 4 Å of a fault's middle, where 14% of the atoms lie. A level that the fault binds weakly or repels depends on the faults' spacing, and on the field that their steps of potential leave between them. A shift away from the gap comes from the repetition, and a lone fault has none. Against 12 measured falls of an exciton's energy at stacking faults, HSE06's narrowing had a median error of 23% (0.03 eV). It was within 15% for six of seven faults in 4H-SiC and 78% too large for the (4,1) fault, and 31 to 52% too small in GaN, ZnO and GaAs. Other boundaries' levels weren't checked. Cells half as long again moved five narrowings by 0.02 eV (14%) on average, and more than doubled 3C-SiC's, which is polar.", "HSE06": {"perfect_gap_eV": 0.346, "narrowing_eV": 0.002, "last_filled_level": {"shift_eV": 0.011, "share_near_a_fault": 0.25, "k_in_the_plane": [0.0, 0.0]}, "first_empty_level": {"shift_eV": 0.009, "share_near_a_fault": 0.13, "k_in_the_plane": [0.0, 0.0]}}, "r2SCAN": {"perfect_gap_eV": 0.11, "narrowing_eV": 0.0, "last_filled_level": {"shift_eV": 0.011, "share_near_a_fault": 0.25, "k_in_the_plane": [0.0, 0.0]}, "first_empty_level": {"shift_eV": 0.011, "share_near_a_fault": 0.13, "k_in_the_plane": [0.0, 0.0]}}, "TASK": {"perfect_gap_eV": 0.473, "narrowing_eV": -0.001, "last_filled_level": {"shift_eV": 0.008, "share_near_a_fault": 0.23, "k_in_the_plane": [0.0, 0.0]}, "first_empty_level": {"shift_eV": 0.01, "share_near_a_fault": 0.13, "k_in_the_plane": [0.0, 0.0]}}, "agreement_on_the_narrowing": "Every method is within 0.01 of zero."}, "rise_in_an_electron's_potential_energy_across_the_fault_towards_the_cation_face_eV": {"r2SCAN": -0.01, "HSE06": -0.006, "PBEsol": -0.013, "LDA": -0.015}, "at_the_fault_r2SCAN": {"energy_for_each_cell_of_the_plane_meV": 30.2, "area_of_that_cell_ang2": 17.87, "on_the_coarser_mesh_mJ_per_m2": 25.7, "expansion_along_the_normal_ang": 0.009, "layers_by_cubic_or_hexagonal_stacking": "cccccchhcccccc", "nearest_inequivalent_atoms": [{"element": "Sb", "height_ang": -4.34, "stacking": "cubic", "neighbours_ang": "3 In at 2.807, 1 In at 2.831", "bader_charge_e": -0.54}, {"element": "In", "height_ang": -3.34, "stacking": "hexagonal", "neighbours_ang": "3 Sb at 2.807, 1 Sb at 2.841", "bader_charge_e": 0.54}, {"element": "Sb", "height_ang": -0.5, "stacking": "hexagonal", "neighbours_ang": "3 In at 2.807, 1 In at 2.841", "bader_charge_e": -0.54}, {"element": "In", "height_ang": 0.5, "stacking": "hexagonal", "neighbours_ang": "3 Sb at 2.807, 1 Sb at 2.840", "bader_charge_e": 0.54}, {"element": "Sb", "height_ang": 3.34, "stacking": "hexagonal", "neighbours_ang": "3 In at 2.806, 1 In at 2.840", "bader_charge_e": -0.54}, {"element": "In", "height_ang": 4.34, "stacking": "cubic", "neighbours_ang": "3 Sb at 2.806, 1 Sb at 2.830", "bader_charge_e": 0.54}]}, "perfect_crystal_r2SCAN": {"space_group": "F-43m (216)", "unstrained_cell_to_which_the_indices_refer": {"a_ang": 6.555, "b_ang": 6.555, "c_ang": 6.555, "alpha": 90.0, "beta": 90.0, "gamma": 90.0}, "bulk_modulus_at_fixed_shape_and_sites_GPa": 43, "unstrained_gap_eV": 0.03, "stress_xx_yy_zz_GPa_tension_positive": [-2.0, -2.0, 0.0], "atoms": [{"element": "Sb", "neighbours_ang": "3 In at 2.806, 1 In at 2.832", "bader_charge_e": -0.54}, {"element": "In", "neighbours_ang": "3 Sb at 2.806, 1 Sb at 2.832", "bader_charge_e": 0.54}]}, "structure_r2SCAN": {"space_group": "P3m1 (156)", "cell_ang": [[4.543, 0.0, 0.0], [2.271, 3.934, 0.0], [0.0, 0.0, 53.624]], "atoms_ang": ["In 0.000 0.000 -0.006", "Sb 0.000 0.000 2.827", "In 4.543 2.623 3.823", "Sb 4.543 2.623 6.655", "In 2.271 1.311 7.652", "Sb 2.271 1.311 10.484", "In 0.000 0.000 11.481", "Sb 0.000 0.000 14.313", "In 4.543 2.623 15.310", "Sb 4.543 2.623 18.142", "In 2.271 1.311 19.138", "Sb 2.271 1.311 21.969", "In 0.000 0.000 22.969", "Sb 0.000 0.000 25.810", "In 2.271 1.311 26.811", "Sb 2.271 1.311 29.651", "In 0.000 0.000 30.648", "Sb 0.000 0.000 33.478", "In 4.543 2.623 34.475", "Sb 4.543 2.623 37.307", "In 2.271 1.311 38.303", "Sb 2.271 1.311 41.136", "In 0.000 0.000 42.132", "Sb 0.000 0.000 44.965", "In 4.543 2.623 45.961", "Sb 4.543 2.623 48.793", "In 2.271 1.311 49.790", "Sb 2.271 1.311 52.622"]}, "run_times": ["r²SCAN relaxation of the perfect crystal, in the DFT code (2 atoms): 9 s on 8 vCPUs (AMD EPYC).", "r²SCAN relaxation of a fault, with single points of it and of the perfect crystal, in the DFT code (28 atoms): 302 s on 16 vCPUs (Intel Xeon).", "HSE06 single points on r²SCAN's structures, in the DFT code (28 atoms): 537 s on 16 vCPUs (AMD EPYC).", "PBEsol search for the perfect crystal's volume, in the DFT code (2 atoms): 16 s on 8 vCPUs (Intel Xeon).", "PBEsol single points on r²SCAN's structures, in the DFT code (28 atoms): 195 s on 16 vCPUs (Intel Xeon Platinum 8488C).", "LDA search for the perfect crystal's volume, in the DFT code (2 atoms): 14 s on 8 vCPUs (Intel Xeon).", "LDA single points on r²SCAN's structures, in the DFT code (28 atoms): 171 s on 16 vCPUs (Intel Xeon 6975P-C).", "TASK single points on r²SCAN's structures, in the DFT code (28 atoms): 739 s on 16 vCPUs (AMD EPYC 9755)."]}